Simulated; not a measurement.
{"formula": "ZrNbSi", "space_group": "P4/nmm", "property": "Bader charges", "method": {"name": "r²SCAN, with Bader's analysis of the density", "program": "our DFT code", "known_error": "In our tests on over 100 crystals, our DFT code's and VASP's mean charges of an element differed by 0.01 e in the median, and by about 0.3 e at most, in perchlorates, where our DFT code's match a calculation with all the electrons."}, "notes": ["A Bader charge is not an oxidation state: in a salt it's usually smaller, and in an alloy it also counts how the atoms share the space.", "Our own script averages the atoms' charges, and gives any maximum of the density on a bond between two like atoms of a non-metal or metalloid to those atoms.", "Electrons between the atoms, as in an electride, count as an atom's unless the density has a maximum there."], "caution": "The crystal's structure or ground state is in some doubt; see the notes after the results.", "values": {"mean_charges_e": {"Zr": 1.35, "Nb": 0.42, "Si": -1.77}, "mean_basin_volumes_Å3": {"Zr": 15.9, "Nb": 16.1, "Si": 22.5}}, "structure": {"origin_choice": 2, "cell": {"a": 3.821, "c": 7.47}, "sites": [["Zr", "2c", 0.25, 0.25, 0.3627], ["Nb", "2a", 0.75, 0.25, 0], ["Si", "2c", 0.25, 0.25, 0.7394]], "relaxed_in": "r²SCAN", "starting_structure": "a calculated one from the Alexandria database"}, "ground_state": {"method": "r²SCAN", "program": "our DFT code", "energy_above_hull_meV_per_atom": 13, "magnetic_order": "none"}, "notes_on_the_results": {"notes": ["The remaining notes are on the crystal's structure and ground state.", "The crystal lies 13 meV per atom above another structure of this formula, one from OQMD in space group Pnma."]}, "run_times": {"this_property": ["Our DFT code, r²SCAN single point with Bader charges (6 atoms, 810 k-points): 22 s on 4 vCPUs (Intel Xeon)."]}}